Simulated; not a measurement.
{"material": "amorphous La₂Sr₂O₅ on GaN", "family": "amorphous insulators on GaN and silicon carbide", "design": {"channel": "GaN", "host": "Sr", "guest": "La", "share": 0.5, "nitrogen": 0}, "what": "one periodic stack of amorphous La₂Sr₂O₅ and GaN(0001), with two interfaces", "formula": "Ga120La22Sr22H18N120O64", "method": "Quenched from the melt with the learned potential PET-MAD, and partly relaxed in r²SCAN with the channel's inner planes held. The barriers use this stack's line-up, HSE06 edges for the channel, and dielectric-dependent PBE0 edges for the vibrating glass. The channel is two mirrored halves, whose backs are capped with hydrogen and face each other across a gap.", "check_against_measurements": {"summary": "Barriers for holes were compared with 18 photoemission values from three groups, mostly of simple oxides on GaN. A change of insulator within one group's values was 0.63 eV off, against 1.03 eV for predicting no change, but among the metal oxides alone it was hardly better than predicting no change. Barriers for electrons failed the same check (1.6 eV off, no better than no change), and oxynitrides, the interface's own dipole and the other properties are unchecked.", "properties": {"barrier for holes": {"bar": "missed, with an error in a change of 0.63 eV, where 0.5 was allowed and predicting no change gives 1.03", "least_change_taken_as_resolved": "0.65 eV"}}, "failed": {"barrier for electrons": "an error in a change of 1.63 eV, against a bar of 0.50 and 1.60 for predicting no change"}}, "known_limit": "Against 12 measured cases on GaN and SiC, ten of this method's conduction edges were within about 0.8 eV, as often high as low. MgO's was about 3 eV too low, and that of an oxide of Al and Ti 1.5 eV too high. So a change in the barrier for electrons between insulators was no better than predicting none.", "caveats": ["By our own rule, a cell is partly crystallised if its cations' strongest Bragg peak is over half a perfect crystal's. Glassy ones have 0.15 to 0.4 of it, and some lie between.", "The hybrid's gaps of these glasses can miss those of real films by about 2 eV either way. Silica's is 9.9 eV against a measured 8.9 (Afanas'ev and Stesmans, 2000), and MgO's barriers on GaN are 2.3 eV for holes and 0.1 for electrons, against a measured 1.2 and 2.8 (Supardan and colleagues, 2019)."], "against_photoemission": "This very pair wasn't compared. In the check's La₂O₃ on GaN, the barrier for holes is 0.97 eV below one group's measured value. This design may miss by another amount.", "quench_ps": 13.8, "partly_crystallised": false, "strongest_bragg_peak_of_the_cations": 0.272, "barriers_ev": {"electrons": 1.395, "holes": -0.006}, "r2scan_gap_at_one_k_point_ev": 1.609, "largest_force_left_ev_angstrom": 0.315, "structure_from_learned_potential": {"lattice_angstrom": [[9.567, 5.524, 0.0], [-9.567, 5.524, 0.0], [0.0, 0.0, 50.038]], "sites_fractional": [["Ga", 0.9986, 0.4994, 0.563], ["Ga", 0.1755, 0.839, 0.5609], ["Ga", 0.993, 0.989, 0.5621], ["Ga", 0.1658, 0.3309, 0.5636], ["Ga", 0.329, 0.6656, 0.5531], ["Ga", 0.3294, 0.167, 0.5619], ["Ga", 0.4997, 0.501, 0.5508], ["Ga", 0.6671, 0.8375, 0.5537], ["Ga", 0.5074, 0.0006, 0.5615], ["Ga", 0.6611, 0.3258, 0.5599], ["Ga", 0.8284, 0.6567, 0.564], ["Ga", 0.8352, 0.1735, 0.565], ["N", 0.1635, 0.6653, 0.5475], ["N", 0.3419, 0.0069, 0.548], ["N", 0.1598, 0.1619, 0.5489], ["N", 0.3306, 0.4987, 0.5473], ["N", 0.4974, 0.8297, 0.5463], ["N", 0.4961, 0.3329, 0.5469], ["N", 0.6688, 0.6698, 0.5477], ["N", 0.8331, 0.0043, 0.5487], ["N", 0.6708, 0.1652, 0.5475], ["N", 0.8302, 0.4946, 0.5484], ["N", 0.9975, 0.8241, 0.5491], ["N", 0.0033, 0.3355, 0.5494], ["Ga", 0.1628, 0.6661, 0.5081], ["Ga", 0.3347, 0.0012, 0.5092], ["Ga", 0.1658, 0.166, 0.5097], ["Ga", 0.3297, 0.4976, 0.5069], ["Ga", 0.4998, 0.8351, 0.5068], ["Ga", 0.4995, 0.3293, 0.5076], ["Ga", 0.6705, 0.6684, 0.5071], ["Ga", 0.8369, 0.0047, 0.5088], ["Ga", 0.6684, 0.1664, 0.5091], ["Ga", 0.8334, 0.4993, 0.5095], ["Ga", 0.9997, 0.8322, 0.5098], ["Ga", 0.9998, 0.3335, 0.5102], ["N", 0.0, 0.5, 0.496], ["N", 0.1667, 0.8333, 0.496], ["N", 0.0, 0.0, 0.496], ["N", 0.1667, 0.3333, 0.496], ["N", 0.3333, 0.6667, 0.496], ["N", 0.3333, 0.1667, 0.496], ["N", 0.5, 0.5, 0.496], ["N", 0.6667, 0.8333, 0.496], ["N", 0.5, 0.0, 0.496], ["N", 0.6667, 0.3333, 0.496], ["N", 0.8333, 0.6667, 0.496], ["N", 0.8333, 0.1667, 0.496], ["Ga", 0.0, 0.5, 0.4569], ["Ga", 0.1667, 0.8333, 0.4569], ["Ga", 0.0, 0.0, 0.4569], ["Ga", 0.1667, 0.3333, 0.4569], ["Ga", 0.3333, 0.6667, 0.4569], ["Ga", 0.3333, 0.1667, 0.4569], ["Ga", 0.5, 0.5, 0.4569], ["Ga", 0.6667, 0.8333, 0.4569], ["Ga", 0.5, 0.0, 0.4569], ["Ga", 0.6667, 0.3333, 0.4569], ["Ga", 0.8333, 0.6667, 0.4569], ["Ga", 0.8333, 0.1667, 0.4569], ["N", 0.1667, 0.6667, 0.4441], ["N", 0.3333, 1.0, 0.4441], ["N", 0.1667, 0.1667, 0.4441], ["N", 0.3333, 0.5, 0.4441], ["N", 0.5, 0.8333, 0.4441], ["N", 0.5, 0.3333, 0.4441], ["N", 0.6667, 0.6667, 0.4441], ["N", 0.8333, 1.0, 0.4441], ["N", 0.6667, 0.1667, 0.4441], ["N", 0.8333, 0.5, 0.4441], ["N", 0.0, 0.8333, 0.4441], ["N", 1.0, 0.3333, 0.4441], ["Ga", 0.1667, 0.6667, 0.405], ["Ga", 0.3333, 1.0, 0.405], ["Ga", 0.1667, 0.1667, 0.405], ["Ga", 0.3333, 0.5, 0.405], ["Ga", 0.5, 0.8333, 0.405], ["Ga", 0.5, 0.3333, 0.405], ["Ga", 0.6667, 0.6667, 0.405], ["Ga", 0.8333, 1.0, 0.405], ["Ga", 0.6667, 0.1667, 0.405], ["Ga", 0.8333, 0.5, 0.405], ["Ga", 0.0, 0.8333, 0.405], ["Ga", 1.0, 0.3333, 0.405], ["N", 0.0, 0.5, 0.3922], ["N", 0.1667, 0.8333, 0.3922], ["N", 0.0, 0.0, 0.3922], ["N", 0.1667, 0.3333, 0.3922], ["N", 0.3333, 0.6667, 0.3922], ["N", 0.3333, 0.1667, 0.3922], ["N", 0.5, 0.5, 0.3922], ["N", 0.6667, 0.8333, 0.3922], ["N", 0.5, 0.0, 0.3922], ["N", 0.6667, 0.3333, 0.3922], ["N", 0.8333, 0.6667, 0.3922], ["N", 0.8333, 0.1667, 0.3922], ["Ga", 0.0, 0.5, 0.3531], ["Ga", 0.1667, 0.8333, 0.3531], ["Ga", 0.0, 0.0, 0.3531], ["Ga", 0.1667, 0.3333, 0.3531], ["Ga", 0.3333, 0.6667, 0.3531], ["Ga", 0.3333, 0.1667, 0.3531], ["Ga", 0.5, 0.5, 0.3531], ["Ga", 0.6667, 0.8333, 0.3531], ["Ga", 0.5, 0.0, 0.3531], ["Ga", 0.6667, 0.3333, 0.3531], ["Ga", 0.8333, 0.6667, 0.3531], ["Ga", 0.8333, 0.1667, 0.3531], ["N", 0.1667, 0.6667, 0.3403], ["N", 0.3333, 1.0, 0.3403], ["N", 0.1667, 0.1667, 0.3403], ["N", 0.3333, 0.5, 0.3403], ["N", 0.5, 0.8333, 0.3403], ["N", 0.5, 0.3333, 0.3403], ["N", 0.6667, 0.6667, 0.3403], ["N", 0.8333, 1.0, 0.3403], ["N", 0.6667, 0.1667, 0.3403], ["N", 0.8333, 0.5, 0.3403], ["N", 0.0, 0.8333, 0.3403], ["N", 1.0, 0.3333, 0.3403], ["H", 0.3333, 1.0, 0.3199], ["H", 0.1667, 0.1667, 0.3199], ["H", 0.3333, 0.5, 0.3199], ["H", 0.5, 0.8333, 0.3199], ["H", 0.6667, 0.6667, 0.3199], ["H", 0.6667, 0.1667, 0.3199], ["H", 0.8333, 0.5, 0.3199], ["H", 0.0, 0.8333, 0.3199], ["H", 1.0, 0.3333, 0.3199], ["Ga", 0.0004, 0.5145, 0.0034], ["Ga", 0.155, 0.82, 0.0047], ["Ga", 0.0153, 0.0082, 0.0004], ["Ga", 0.1658, 0.3423, 0.9982], ["Ga", 0.3415, 0.6662, 0.01], ["Ga", 0.34, 0.1621, 0.9989], ["Ga", 0.5048, 0.4981, 0.997], ["Ga", 0.6779, 0.8316, 0.9974], ["Ga", 0.4917, 0.9859, 0.9956], ["Ga", 0.6733, 0.3341, 0.9976], ["Ga", 0.8512, 0.667, 0.0032], ["Ga", 0.8313, 0.1619, 0.9966], ["N", 0.1751, 0.6656, 0.0158], ["N", 0.3285, 0.9891, 0.012], ["N", 0.1778, 0.1792, 0.0119], ["N", 0.3393, 0.4981, 0.0131], ["N", 0.5107, 0.8333, 0.0124], ["N", 0.5054, 0.3329, 0.0114], ["N", 0.6755, 0.6635, 0.0108], ["N", 0.8406, 0.001, 0.0115], ["N", 0.6604, 0.158, 0.0098], ["N", 0.8286, 0.4938, 0.0155], ["N", 0.0019, 0.8398, 0.0158], ["N", 0.9963, 0.3387, 0.0111], ["Ga", 0.1661, 0.6662, 0.0547], ["Ga", 0.3344, 0.0002, 0.0516], ["Ga", 0.1688, 0.1685, 0.0513], ["Ga", 0.3339, 0.4958, 0.0527], ["Ga", 0.5052, 0.8379, 0.0524], ["Ga", 0.5015, 0.3337, 0.0508], ["Ga", 0.6669, 0.6661, 0.051], ["Ga", 0.8345, 0.0005, 0.0509], ["Ga", 0.6662, 0.166, 0.0501], ["Ga", 0.8311, 0.498, 0.0535], ["Ga", 0.9994, 0.8349, 0.0539], ["Ga", 0.9988, 0.3325, 0.0511], ["N", 0.0, 0.5, 0.0647], ["N", 0.1667, 0.8333, 0.0647], ["N", 0.0, 0.0, 0.0647], ["N", 0.1667, 0.3333, 0.0647], ["N", 0.3333, 0.6667, 0.0647], ["N", 0.3333, 0.1667, 0.0647], ["N", 0.5, 0.5, 0.0647], ["N", 0.6667, 0.8333, 0.0647], ["N", 0.5, 0.0, 0.0647], ["N", 0.6667, 0.3333, 0.0647], ["N", 0.8333, 0.6667, 0.0647], ["N", 0.8333, 0.1667, 0.0647], ["Ga", 0.0, 0.5, 0.1038], ["Ga", 0.1667, 0.8333, 0.1038], ["Ga", 0.0, 0.0, 0.1038], ["Ga", 0.1667, 0.3333, 0.1038], ["Ga", 0.3333, 0.6667, 0.1038], ["Ga", 0.3333, 0.1667, 0.1038], ["Ga", 0.5, 0.5, 0.1038], ["Ga", 0.6667, 0.8333, 0.1038], ["Ga", 0.5, 0.0, 0.1038], ["Ga", 0.6667, 0.3333, 0.1038], ["Ga", 0.8333, 0.6667, 0.1038], ["Ga", 0.8333, 0.1667, 0.1038], ["N", 0.1667, 0.6667, 0.1166], ["N", 0.3333, 1.0, 0.1166], ["N", 0.1667, 0.1667, 0.1166], ["N", 0.3333, 0.5, 0.1166], ["N", 0.5, 0.8333, 0.1166], ["N", 0.5, 0.3333, 0.1166], ["N", 0.6667, 0.6667, 0.1166], ["N", 0.8333, 1.0, 0.1166], ["N", 0.6667, 0.1667, 0.1166], ["N", 0.8333, 0.5, 0.1166], ["N", 0.0, 0.8333, 0.1166], ["N", 1.0, 0.3333, 0.1166], ["Ga", 0.1667, 0.6667, 0.1557], ["Ga", 0.3333, 1.0, 0.1557], ["Ga", 0.1667, 0.1667, 0.1557], ["Ga", 0.3333, 0.5, 0.1557], ["Ga", 0.5, 0.8333, 0.1557], ["Ga", 0.5, 0.3333, 0.1557], ["Ga", 0.6667, 0.6667, 0.1557], ["Ga", 0.8333, 1.0, 0.1557], ["Ga", 0.6667, 0.1667, 0.1557], ["Ga", 0.8333, 0.5, 0.1557], ["Ga", 0.0, 0.8333, 0.1557], ["Ga", 1.0, 0.3333, 0.1557], ["N", 0.0, 0.5, 0.1685], ["N", 0.1667, 0.8333, 0.1685], ["N", 0.0, 0.0, 0.1685], ["N", 0.1667, 0.3333, 0.1685], ["N", 0.3333, 0.6667, 0.1685], ["N", 0.3333, 0.1667, 0.1685], ["N", 0.5, 0.5, 0.1685], ["N", 0.6667, 0.8333, 0.1685], ["N", 0.5, 0.0, 0.1685], ["N", 0.6667, 0.3333, 0.1685], ["N", 0.8333, 0.6667, 0.1685], ["N", 0.8333, 0.1667, 0.1685], ["Ga", 0.0, 0.5, 0.2076], ["Ga", 0.1667, 0.8333, 0.2076], ["Ga", 0.0, 0.0, 0.2076], ["Ga", 0.1667, 0.3333, 0.2076], ["Ga", 0.3333, 0.6667, 0.2076], ["Ga", 0.3333, 0.1667, 0.2076], ["Ga", 0.5, 0.5, 0.2076], ["Ga", 0.6667, 0.8333, 0.2076], ["Ga", 0.5, 0.0, 0.2076], ["Ga", 0.6667, 0.3333, 0.2076], ["Ga", 0.8333, 0.6667, 0.2076], ["Ga", 0.8333, 0.1667, 0.2076], ["N", 0.1667, 0.6667, 0.2204], ["N", 0.3333, 1.0, 0.2204], ["N", 0.1667, 0.1667, 0.2204], ["N", 0.3333, 0.5, 0.2204], ["N", 0.5, 0.8333, 0.2204], ["N", 0.5, 0.3333, 0.2204], ["N", 0.6667, 0.6667, 0.2204], ["N", 0.8333, 1.0, 0.2204], ["N", 0.6667, 0.1667, 0.2204], ["N", 0.8333, 0.5, 0.2204], ["N", 0.0, 0.8333, 0.2204], ["N", 1.0, 0.3333, 0.2204], ["H", 0.3333, 1.0, 0.2408], ["H", 0.1667, 0.1667, 0.2408], ["H", 0.3333, 0.5, 0.2408], ["H", 0.5, 0.8333, 0.2408], ["H", 0.6667, 0.6667, 0.2408], ["H", 0.6667, 0.1667, 0.2408], ["H", 0.8333, 0.5, 0.2408], ["H", 0.0, 0.8333, 0.2408], ["H", 1.0, 0.3333, 0.2408], ["O", 0.6787, 0.8169, 0.9608], ["La", 0.4168, 0.0546, 0.6213], ["O", 0.9275, 0.5728, 0.7745], ["Sr", 0.4253, 0.6969, 0.945], ["O", 0.7798, 0.6088, 0.5987], ["O", 0.8054, 0.2357, 0.9035], ["O", 0.5751, 0.8018, 0.7537], ["La", 0.1199, 0.1277, 0.6233], ["O", 0.7287, 0.7317, 0.7179], ["Sr", 0.9644, 0.3887, 0.942], ["O", 0.3237, 0.1831, 0.5982], ["O", 0.0204, 0.4157, 0.8495], ["O", 0.5768, 0.9585, 0.7954], ["O", 0.3561, 0.1129, 0.7016], ["La", 0.8202, 0.9355, 0.7476], ["O", 0.2559, 0.2353, 0.7858], ["O", 0.8415, 0.5751, 0.6525], ["O", 0.389, 0.4239, 0.8384], ["La", 0.8205, 0.6441, 0.8036], ["Sr", 0.0931, 0.9811, 0.6893], ["O", 0.1745, 0.6514, 0.9284], ["O", 0.1461, 0.1587, 0.9058], ["O", 0.4869, 0.7225, 0.8981], ["La", 0.0316, 0.7403, 0.6235], ["O", 0.02, 0.3915, 0.7179], ["O", 0.452, 0.005, 0.8851], ["La", 0.8837, 0.9741, 0.9394], ["O", 0.525, 0.5693, 0.6655], ["Sr", 0.1324, 0.7218, 0.7463], ["Sr", 0.2697, 0.7255, 0.8831], ["O", 0.844, 0.1526, 0.9604], ["O", 0.5284, 0.0005, 0.6552], ["Sr", 0.8225, 0.3185, 0.7539], ["O", 0.4531, 0.932, 0.9603], ["O", 0.8753, 0.8744, 0.788], ["O", 0.1839, 0.9721, 0.6448], ["Sr", 0.1497, 0.3389, 0.7517], ["Sr", 0.6401, 0.4974, 0.742], ["La", 0.508, 0.9669, 0.7517], ["O", 0.7434, 0.4184, 0.71], ["O", 0.0042, 0.5206, 0.5995], ["Sr", 0.1063, 0.6131, 0.8165], ["Sr", 0.1336, 0.4529, 0.6338], ["La", 0.4733, 0.9868, 0.8318], ["O", 0.3535, 0.793, 0.7219], ["O", 0.708, 0.4111, 0.8276], ["O", 0.0478, 0.122, 0.8368], ["O", 0.3383, 0.7547, 0.8351], ["La", 0.9289, 0.7922, 0.8795], ["Sr", 0.3005, 0.8561, 0.6798], ["O", 0.726, 0.0905, 0.7235], ["Sr", 0.6124, 0.1898, 0.6882], ["La", 0.7976, 0.3644, 0.8646], ["O", 0.3946, 0.4042, 0.7248], ["La", 0.3076, 0.1124, 0.8803], ["O", 0.0638, 0.0029, 0.9653], ["Sr", 0.5658, 0.164, 0.9374], ["O", 0.0063, 0.6666, 0.9785], ["O", 0.2069, 0.3576, 0.599], ["La", 0.3154, 0.1481, 0.7469], ["O", 0.8752, 0.3013, 0.6609], ["O", 0.4884, 0.5015, 0.9603], ["La", 0.6432, 0.9749, 0.8914], ["O", 0.1579, 0.8759, 0.8936], ["Sr", 0.8225, 0.0484, 0.8125], ["O", 0.0479, 0.1007, 0.7251], ["Sr", 0.1253, 0.9905, 0.8086], ["O", 0.1643, 0.2678, 0.6634], ["O", 0.6108, 0.2862, 0.595], ["O", 0.2195, 0.8515, 0.5957], ["Sr", 0.469, 0.6598, 0.7157], ["O", 0.5261, 0.2848, 0.6494], ["La", 0.4884, 0.3252, 0.8079], ["O", 0.4623, 0.3125, 0.9068], ["O", 0.3734, 0.1552, 0.963], ["O", 0.053, 0.7619, 0.7037], ["O", 0.1396, 0.6522, 0.6533], ["O", 0.8506, 0.1982, 0.6012], ["Sr", 0.7136, 0.9947, 0.6294], ["O", 0.7059, 0.0913, 0.8513], ["La", 0.2911, 0.2803, 0.9413], ["Sr", 0.9906, 0.1916, 0.8777], ["O", 0.9596, 0.9545, 0.5977], ["O", 0.8366, 0.944, 0.891], ["O", 0.5925, 0.5479, 0.7885], ["O", 0.9166, 0.7755, 0.9272], ["O", 0.8727, 0.9569, 0.6644], ["La", 0.7575, 0.7076, 0.6745], ["O", 0.2245, 0.5227, 0.7872], ["O", 0.9321, 0.202, 0.7768], ["O", 0.7611, 0.5576, 0.8851], ["O", 0.7282, 0.3737, 0.9619], ["O", 0.1676, 0.3797, 0.9623], ["La", 0.1742, 0.3438, 0.8191], ["O", 0.5429, 0.9718, 0.5955], ["O", 0.5427, 0.2441, 0.7626], ["O", 0.3523, 0.1092, 0.8345], ["La", 0.9574, 0.5295, 0.6891], ["Sr", 0.4702, 0.6837, 0.7963], ["La", 0.7938, 0.3714, 0.6236], ["O", 0.2669, 0.9423, 0.7684], ["La", 0.3895, 0.3312, 0.6809], ["O", 0.0034, 0.7589, 0.8348], ["Sr", 0.5197, 0.5227, 0.8783], ["La", 0.9405, 0.1842, 0.6927], ["Sr", 0.5303, 0.4387, 0.6164], ["Sr", 0.7073, 0.5518, 0.9364], ["La", 0.1401, 0.8299, 0.9398]]}, "structure_after_r2scan": {"lattice_angstrom": [[9.567, 5.524, 0.0], [-9.567, 5.524, 0.0], [0.0, 0.0, 50.038]], "sites_fractional": [["Ga", 0.9937, 0.4988, 0.5636], ["Ga", 0.1745, 0.8377, 0.5613], ["Ga", 0.9928, 0.9855, 0.5619], ["Ga", 0.1659, 0.3337, 0.5643], ["Ga", 0.329, 0.666, 0.5542], ["Ga", 0.3244, 0.1653, 0.5625], ["Ga", 0.5013, 0.5018, 0.5513], ["Ga", 0.6677, 0.8387, 0.5549], ["Ga", 0.508, 0.0031, 0.5624], ["Ga", 0.6591, 0.325, 0.5611], ["Ga", 0.8248, 0.6562, 0.5648], ["Ga", 0.8406, 0.1734, 0.565], ["N", 0.1629, 0.6644, 0.5479], ["N", 0.3411, 0.0071, 0.5484], ["N", 0.157, 0.1624, 0.5489], ["N", 0.3321, 0.5001, 0.5472], ["N", 0.4975, 0.8311, 0.5469], ["N", 0.4934, 0.3312, 0.5473], ["N", 0.6686, 0.6712, 0.5474], ["N", 0.8342, 0.003, 0.5484], ["N", 0.6731, 0.1663, 0.5481], ["N", 0.8261, 0.494, 0.5485], ["N", 0.9972, 0.8212, 0.5486], ["N", 0.0048, 0.339, 0.5493], ["Ga", 0.1627, 0.6659, 0.5087], ["Ga", 0.3347, 0.0014, 0.5097], ["Ga", 0.1652, 0.1661, 0.51], ["Ga", 0.3299, 0.4979, 0.5074], ["Ga", 0.4999, 0.8351, 0.5075], ["Ga", 0.4992, 0.3291, 0.5081], ["Ga", 0.6707, 0.669, 0.5075], ["Ga", 0.8366, 0.0044, 0.509], ["Ga", 0.6688, 0.1668, 0.5097], ["Ga", 0.8328, 0.4991, 0.51], ["Ga", 0.9995, 0.8313, 0.5099], ["Ga", 0.0002, 0.3342, 0.5105], ["N", 0.0, 0.5, 0.496], ["N", 0.1667, 0.8333, 0.496], ["N", 0.0, 0.0, 0.496], ["N", 0.1667, 0.3333, 0.496], ["N", 0.3333, 0.6667, 0.496], ["N", 0.3333, 0.1667, 0.496], ["N", 0.5, 0.5, 0.496], ["N", 0.6667, 0.8333, 0.496], ["N", 0.5, 0.0, 0.496], ["N", 0.6667, 0.3333, 0.496], ["N", 0.8333, 0.6667, 0.496], ["N", 0.8333, 0.1667, 0.496], ["Ga", 0.0, 0.5, 0.4569], ["Ga", 0.1667, 0.8333, 0.4569], ["Ga", 0.0, 0.0, 0.4569], ["Ga", 0.1667, 0.3333, 0.4569], ["Ga", 0.3333, 0.6667, 0.4569], ["Ga", 0.3333, 0.1667, 0.4569], ["Ga", 0.5, 0.5, 0.4569], ["Ga", 0.6667, 0.8333, 0.4569], ["Ga", 0.5, 0.0, 0.4569], ["Ga", 0.6667, 0.3333, 0.4569], ["Ga", 0.8333, 0.6667, 0.4569], ["Ga", 0.8333, 0.1667, 0.4569], ["N", 0.1667, 0.6667, 0.4441], ["N", 0.3333, 1.0, 0.4441], ["N", 0.1667, 0.1667, 0.4441], ["N", 0.3333, 0.5, 0.4441], ["N", 0.5, 0.8333, 0.4441], ["N", 0.5, 0.3333, 0.4441], ["N", 0.6667, 0.6667, 0.4441], ["N", 0.8333, 1.0, 0.4441], ["N", 0.6667, 0.1667, 0.4441], ["N", 0.8333, 0.5, 0.4441], ["N", 0.0, 0.8333, 0.4441], ["N", 1.0, 0.3333, 0.4441], ["Ga", 0.1667, 0.6667, 0.405], ["Ga", 0.3333, 1.0, 0.405], ["Ga", 0.1667, 0.1667, 0.405], ["Ga", 0.3333, 0.5, 0.405], ["Ga", 0.5, 0.8333, 0.405], ["Ga", 0.5, 0.3333, 0.405], ["Ga", 0.6667, 0.6667, 0.405], ["Ga", 0.8333, 1.0, 0.405], ["Ga", 0.6667, 0.1667, 0.405], ["Ga", 0.8333, 0.5, 0.405], ["Ga", 0.0, 0.8333, 0.405], ["Ga", 1.0, 0.3333, 0.405], ["N", 0.0, 0.5, 0.3922], ["N", 0.1667, 0.8333, 0.3922], ["N", 0.0, 0.0, 0.3922], ["N", 0.1667, 0.3333, 0.3922], ["N", 0.3333, 0.6667, 0.3922], ["N", 0.3333, 0.1667, 0.3922], ["N", 0.5, 0.5, 0.3922], ["N", 0.6667, 0.8333, 0.3922], ["N", 0.5, 0.0, 0.3922], ["N", 0.6667, 0.3333, 0.3922], ["N", 0.8333, 0.6667, 0.3922], ["N", 0.8333, 0.1667, 0.3922], ["Ga", 0.0, 0.5, 0.3531], ["Ga", 0.1667, 0.8333, 0.3531], ["Ga", 0.0, 0.0, 0.3531], ["Ga", 0.1667, 0.3333, 0.3531], ["Ga", 0.3333, 0.6667, 0.3531], ["Ga", 0.3333, 0.1667, 0.3531], ["Ga", 0.5, 0.5, 0.3531], ["Ga", 0.6667, 0.8333, 0.3531], ["Ga", 0.5, 0.0, 0.3531], ["Ga", 0.6667, 0.3333, 0.3531], ["Ga", 0.8333, 0.6667, 0.3531], ["Ga", 0.8333, 0.1667, 0.3531], ["N", 0.1667, 0.6667, 0.3403], ["N", 0.3333, 1.0, 0.3403], ["N", 0.1667, 0.1667, 0.3403], ["N", 0.3333, 0.5, 0.3403], ["N", 0.5, 0.8333, 0.3403], ["N", 0.5, 0.3333, 0.3403], ["N", 0.6667, 0.6667, 0.3403], ["N", 0.8333, 1.0, 0.3403], ["N", 0.6667, 0.1667, 0.3403], ["N", 0.8333, 0.5, 0.3403], ["N", 0.0, 0.8333, 0.3403], ["N", 1.0, 0.3333, 0.3403], ["H", 0.3333, 1.0, 0.3199], ["H", 0.1667, 0.1667, 0.3199], ["H", 0.3333, 0.5, 0.3199], ["H", 0.5, 0.8333, 0.3199], ["H", 0.6667, 0.6667, 0.3199], ["H", 0.6667, 0.1667, 0.3199], ["H", 0.8333, 0.5, 0.3199], ["H", 0.0, 0.8333, 0.3199], ["H", 1.0, 0.3333, 0.3199], ["Ga", 0.9991, 0.5147, 0.0027], ["Ga", 0.1539, 0.8204, 0.0036], ["Ga", 0.0108, 0.0065, 0.9996], ["Ga", 0.1623, 0.3417, 0.9978], ["Ga", 0.3397, 0.6671, 0.0089], ["Ga", 0.3388, 0.1628, 0.9982], ["Ga", 0.5019, 0.4982, 0.9966], ["Ga", 0.6735, 0.8314, 0.9973], ["Ga", 0.4853, 0.9815, 0.9976], ["Ga", 0.6706, 0.3356, 0.9972], ["Ga", 0.8499, 0.6673, 0.0021], ["Ga", 0.8272, 0.1618, 0.9963], ["N", 0.1735, 0.6659, 0.0156], ["N", 0.325, 0.9905, 0.0126], ["N", 0.1749, 0.1779, 0.0114], ["N", 0.3361, 0.4981, 0.0129], ["N", 0.5088, 0.8319, 0.0136], ["N", 0.5033, 0.3336, 0.0115], ["N", 0.674, 0.6638, 0.0107], ["N", 0.8379, 0.0016, 0.0114], ["N", 0.6568, 0.1581, 0.01], ["N", 0.828, 0.4948, 0.0152], ["N", 0.0005, 0.8396, 0.0154], ["N", 0.9932, 0.3379, 0.0112], ["Ga", 0.1662, 0.6664, 0.0542], ["Ga", 0.3333, 0.0003, 0.0515], ["Ga", 0.1685, 0.1684, 0.0506], ["Ga", 0.3337, 0.4963, 0.0522], ["Ga", 0.5045, 0.8367, 0.0525], ["Ga", 0.5012, 0.3337, 0.0504], ["Ga", 0.6671, 0.6661, 0.0505], ["Ga", 0.8342, 0.0005, 0.0505], ["Ga", 0.6657, 0.1662, 0.0499], ["Ga", 0.8309, 0.4983, 0.053], ["Ga", 0.9992, 0.8348, 0.0533], ["Ga", 0.9983, 0.3326, 0.0508], ["N", 0.0, 0.5, 0.0647], ["N", 0.1667, 0.8333, 0.0647], ["N", 0.0, 0.0, 0.0647], ["N", 0.1667, 0.3333, 0.0647], ["N", 0.3333, 0.6667, 0.0647], ["N", 0.3333, 0.1667, 0.0647], ["N", 0.5, 0.5, 0.0647], ["N", 0.6667, 0.8333, 0.0647], ["N", 0.5, 0.0, 0.0647], ["N", 0.6667, 0.3333, 0.0647], ["N", 0.8333, 0.6667, 0.0647], ["N", 0.8333, 0.1667, 0.0647], ["Ga", 0.0, 0.5, 0.1038], ["Ga", 0.1667, 0.8333, 0.1038], ["Ga", 0.0, 0.0, 0.1038], ["Ga", 0.1667, 0.3333, 0.1038], ["Ga", 0.3333, 0.6667, 0.1038], ["Ga", 0.3333, 0.1667, 0.1038], ["Ga", 0.5, 0.5, 0.1038], ["Ga", 0.6667, 0.8333, 0.1038], ["Ga", 0.5, 0.0, 0.1038], ["Ga", 0.6667, 0.3333, 0.1038], ["Ga", 0.8333, 0.6667, 0.1038], ["Ga", 0.8333, 0.1667, 0.1038], ["N", 0.1667, 0.6667, 0.1166], ["N", 0.3333, 1.0, 0.1166], ["N", 0.1667, 0.1667, 0.1166], ["N", 0.3333, 0.5, 0.1166], ["N", 0.5, 0.8333, 0.1166], ["N", 0.5, 0.3333, 0.1166], ["N", 0.6667, 0.6667, 0.1166], ["N", 0.8333, 1.0, 0.1166], ["N", 0.6667, 0.1667, 0.1166], ["N", 0.8333, 0.5, 0.1166], ["N", 0.0, 0.8333, 0.1166], ["N", 1.0, 0.3333, 0.1166], ["Ga", 0.1667, 0.6667, 0.1557], ["Ga", 0.3333, 1.0, 0.1557], ["Ga", 0.1667, 0.1667, 0.1557], ["Ga", 0.3333, 0.5, 0.1557], ["Ga", 0.5, 0.8333, 0.1557], ["Ga", 0.5, 0.3333, 0.1557], ["Ga", 0.6667, 0.6667, 0.1557], ["Ga", 0.8333, 1.0, 0.1557], ["Ga", 0.6667, 0.1667, 0.1557], ["Ga", 0.8333, 0.5, 0.1557], ["Ga", 0.0, 0.8333, 0.1557], ["Ga", 1.0, 0.3333, 0.1557], ["N", 0.0, 0.5, 0.1685], ["N", 0.1667, 0.8333, 0.1685], ["N", 0.0, 0.0, 0.1685], ["N", 0.1667, 0.3333, 0.1685], ["N", 0.3333, 0.6667, 0.1685], ["N", 0.3333, 0.1667, 0.1685], ["N", 0.5, 0.5, 0.1685], ["N", 0.6667, 0.8333, 0.1685], ["N", 0.5, 0.0, 0.1685], ["N", 0.6667, 0.3333, 0.1685], ["N", 0.8333, 0.6667, 0.1685], ["N", 0.8333, 0.1667, 0.1685], ["Ga", 0.0, 0.5, 0.2076], ["Ga", 0.1667, 0.8333, 0.2076], ["Ga", 0.0, 0.0, 0.2076], ["Ga", 0.1667, 0.3333, 0.2076], ["Ga", 0.3333, 0.6667, 0.2076], ["Ga", 0.3333, 0.1667, 0.2076], ["Ga", 0.5, 0.5, 0.2076], ["Ga", 0.6667, 0.8333, 0.2076], ["Ga", 0.5, 0.0, 0.2076], ["Ga", 0.6667, 0.3333, 0.2076], ["Ga", 0.8333, 0.6667, 0.2076], ["Ga", 0.8333, 0.1667, 0.2076], ["N", 0.1667, 0.6667, 0.2204], ["N", 0.3333, 1.0, 0.2204], ["N", 0.1667, 0.1667, 0.2204], ["N", 0.3333, 0.5, 0.2204], ["N", 0.5, 0.8333, 0.2204], ["N", 0.5, 0.3333, 0.2204], ["N", 0.6667, 0.6667, 0.2204], ["N", 0.8333, 1.0, 0.2204], ["N", 0.6667, 0.1667, 0.2204], ["N", 0.8333, 0.5, 0.2204], ["N", 0.0, 0.8333, 0.2204], ["N", 1.0, 0.3333, 0.2204], ["H", 0.3333, 1.0, 0.2408], ["H", 0.1667, 0.1667, 0.2408], ["H", 0.3333, 0.5, 0.2408], ["H", 0.5, 0.8333, 0.2408], ["H", 0.6667, 0.6667, 0.2408], ["H", 0.6667, 0.1667, 0.2408], ["H", 0.8333, 0.5, 0.2408], ["H", 0.0, 0.8333, 0.2408], ["H", 1.0, 0.3333, 0.2408], ["O", 0.6647, 0.8196, 0.9611], ["La", 0.4009, 0.0548, 0.6218], ["O", 0.9309, 0.5847, 0.7751], ["Sr", 0.4131, 0.6933, 0.9428], ["O", 0.7619, 0.6044, 0.5989], ["O", 0.7993, 0.2373, 0.9002], ["O", 0.5694, 0.7897, 0.749], ["La", 0.0757, 0.1124, 0.6245], ["O", 0.7163, 0.7267, 0.7084], ["Sr", 0.9528, 0.3889, 0.9399], ["O", 0.3011, 0.1755, 0.5983], ["O", 0.0277, 0.4549, 0.849], ["O", 0.5838, 0.96, 0.7903], ["O", 0.3365, 0.1111, 0.7016], ["La", 0.8046, 0.909, 0.7433], ["O", 0.2443, 0.2329, 0.7825], ["O", 0.8305, 0.6041, 0.6554], ["O", 0.3844, 0.4738, 0.8307], ["La", 0.8127, 0.651, 0.8018], ["Sr", 0.0596, 0.9647, 0.6898], ["O", 0.1545, 0.6403, 0.9271], ["O", 0.1253, 0.1399, 0.907], ["O", 0.4661, 0.7223, 0.8955], ["La", 0.0244, 0.7467, 0.6234], ["O", 0.0198, 0.4112, 0.7184], ["O", 0.4503, 0.0268, 0.8979], ["La", 0.8654, 0.9671, 0.9373], ["O", 0.4786, 0.5517, 0.6596], ["Sr", 0.1498, 0.7048, 0.7499], ["Sr", 0.2445, 0.7111, 0.8813], ["O", 0.8245, 0.1503, 0.96], ["O", 0.5046, 0.0038, 0.6566], ["Sr", 0.8206, 0.3394, 0.7569], ["O", 0.4296, 0.9111, 0.9639], ["O", 0.868, 0.8887, 0.786], ["O", 0.1642, 0.9729, 0.6454], ["Sr", 0.1535, 0.3484, 0.7509], ["Sr", 0.6128, 0.491, 0.7388], ["La", 0.5158, 0.968, 0.7479], ["O", 0.7376, 0.4073, 0.7138], ["O", 0.9838, 0.5193, 0.5995], ["Sr", 0.1171, 0.6563, 0.816], ["Sr", 0.102, 0.4441, 0.6327], ["La", 0.4542, 0.0082, 0.8193], ["O", 0.3551, 0.802, 0.7198], ["O", 0.6923, 0.4223, 0.8247], ["O", 0.0313, 0.1465, 0.8357], ["O", 0.3493, 0.797, 0.8365], ["La", 0.9114, 0.7907, 0.8785], ["Sr", 0.2817, 0.8586, 0.6806], ["O", 0.7318, 0.0909, 0.724], ["Sr", 0.5959, 0.1957, 0.6887], ["La", 0.7867, 0.3708, 0.8608], ["O", 0.3758, 0.4111, 0.7216], ["La", 0.3082, 0.1108, 0.8827], ["O", 0.0479, 0.9978, 0.9643], ["Sr", 0.5714, 0.137, 0.9404], ["O", 0.0076, 0.6688, 0.9782], ["O", 0.2179, 0.3764, 0.5991], ["La", 0.2994, 0.1209, 0.7488], ["O", 0.8367, 0.2943, 0.6591], ["O", 0.4788, 0.4991, 0.9606], ["La", 0.6139, 0.9716, 0.8825], ["O", 0.1402, 0.8632, 0.8917], ["Sr", 0.8146, 0.0632, 0.8097], ["O", 0.0265, 0.1019, 0.7232], ["Sr", 0.1083, 0.0106, 0.8112], ["O", 0.1368, 0.2655, 0.6623], ["O", 0.5985, 0.281, 0.5954], ["O", 0.2168, 0.8489, 0.5962], ["Sr", 0.4514, 0.6575, 0.7113], ["O", 0.5184, 0.2935, 0.6489], ["La", 0.4673, 0.3449, 0.807], ["O", 0.4367, 0.3411, 0.9043], ["O", 0.3719, 0.1574, 0.9624], ["O", 0.064, 0.772, 0.7094], ["O", 0.1132, 0.6485, 0.654], ["O", 0.8794, 0.1905, 0.6005], ["Sr", 0.7112, 0.0381, 0.6326], ["O", 0.6743, 0.1111, 0.8448], ["La", 0.2783, 0.276, 0.9406], ["Sr", 0.9823, 0.192, 0.8789], ["O", 0.9537, 0.9289, 0.5964], ["O", 0.8125, 0.945, 0.8894], ["O", 0.5913, 0.5567, 0.7835], ["O", 0.8934, 0.7647, 0.9262], ["O", 0.8668, 0.9701, 0.6578], ["La", 0.7121, 0.7172, 0.6641], ["O", 0.2265, 0.561, 0.7825], ["O", 0.9586, 0.2647, 0.7841], ["O", 0.7435, 0.5573, 0.8817], ["O", 0.7221, 0.3743, 0.9617], ["O", 0.1572, 0.378, 0.9622], ["La", 0.1413, 0.3676, 0.8166], ["O", 0.5399, 0.9783, 0.5966], ["O", 0.5236, 0.2403, 0.7618], ["O", 0.3425, 0.1314, 0.8368], ["La", 0.9421, 0.5497, 0.6924], ["Sr", 0.4697, 0.6872, 0.7947], ["La", 0.7608, 0.4006, 0.6272], ["O", 0.2823, 0.9339, 0.7756], ["La", 0.3549, 0.3183, 0.6805], ["O", 0.9913, 0.7749, 0.8337], ["Sr", 0.5013, 0.5358, 0.8738], ["La", 0.9324, 0.2041, 0.6943], ["Sr", 0.4619, 0.4169, 0.6153], ["Sr", 0.6763, 0.5276, 0.9318], ["La", 0.1213, 0.822, 0.9376]]}, "definitions": "The barrier for holes is the channel's valence edge less the insulator's, and that for electrons is the insulator's conduction edge less the channel's. By our own rule, the glass's valence edge passes over one filled level for every 20 anions, which in oxides usually puts it 0.2 to 0.7 eV under the highest, and with nitrogen can put it further. Its conduction edge passes over up to as many empty levels that are spread over fewer than ten atoms.", "run_times": ["r²SCAN and HSE06 on the channel's crystal (4 atoms): 11 s on 16 vCPUs (Intel Xeon).", "melt, quench and vibrations of the glass with PET-MAD, 6 runs (99 atoms): 923 to 1,396 s each on 4 vCPUs (AMD EPYC, Intel Xeon).", "r²SCAN relaxation of the glass in the DFT code, 6 runs (99 atoms): 155 to 805 s each on 16 vCPUs (AMD EPYC, Intel Xeon).", "levels of the glass in the DFT code, once with HSE06 and twice with dielectric-dependent PBE0, 6 runs (99 atoms): 366 to 593 s each on 16 vCPUs (AMD EPYC).", "melt and quench of the insulator on the channel with PET-MAD, 10 runs (276 atoms): 1,069 to 6,337 s each on 16 vCPUs (AMD EPYC).", "r²SCAN relaxation of the stack in the DFT code, 10 runs (366 atoms): 748 to 1,651 s each on 16 vCPUs (Intel Xeon)."]}